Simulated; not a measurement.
{"formula": "RbBe2ScCl8", "space_group": "R-3", "property": "band gap", "method": {"name": "HSE06, without phonons or spin–orbit coupling, but for the values that name the coupling", "program": "dft"}, "notes": ["HSE06's band edges were sought on its k-mesh, at points where the ground state's bands lie at or near their edges, and where its own levels pointed to a narrower gap. So a place that symmetry doesn't fix is usually taken from those bands, and is only rough.", "Coordinates of k are in the reciprocal axes of the conventional cell."], "values": {"band_gap_eV": 4.41, "gap_type": "indirect", "valence_top_at": "near k = (0.33, 0.35, 0.2)", "conduction_bottom_at": "zone-boundary point k = (0, 0.5, 1)", "least_direct_gap_eV": 4.45, "least_direct_gap_at": "near k = (0.65, −0.39, 0.73)", "band_gap_with_spin_orbit_eV": 4.41}, "structure": {"cell": {"a": 6.022, "c": 26.455}, "sites": [["Rb", "3a", 0, 0, 0], ["Be", "6c", 0, 0, 0.2487], ["Sc", "3b", 0, 0, 0.5], ["Cl", "6c", 0, 0, 0.3216], ["Cl", "18f", 0.009, 0.3461, 0.8884]], "relaxed_in": "r²SCAN+rVV10", "starting_structure": "a calculated one from the Alexandria database"}, "ground_state": {"method": "r²SCAN+rVV10", "program": "dft", "energy_above_hull_meV_per_atom": 31, "band_gap_eV": 3.28, "magnetic_order": "none"}, "notes_on_the_results": {"notes": ["Spin–orbit coupling doesn't change the gap in r²SCAN on this structure, and so is taken not to change HSE06's."], "on_the_method": {"known_error": "In our tests on ten ionic halides to which it gave 4 to 6 eV, HSE06 was 1.1 to 2.6 eV narrower than the measured band gap."}}, "run_times": {"this_property": ["HSE06 single point with band energies (12 atoms, 25 k-points, bands at 5 k-points): 19 s on 16 vCPUs (Intel Xeon).", "r²SCAN single point, 2 runs (12 atoms): 10 s (32 k-points) and 24 s (196 k-points) on 4 vCPUs (Intel Xeon).", "r²SCAN single point with band energies, 3 runs (12 atoms, 32 k-points): from 9 s (bands at 30 k-points) to 13 s (bands at 52 k-points) on 4 vCPUs (Intel Xeon), summing to 34 s.", "r²SCAN+SOC single point with band energies (12 atoms, 32 k-points, with a search for the band edges over many further k-points): 10 s on 16 vCPUs (Intel Xeon).", "Together these used 12 vCPU-minutes.", "Of these, the runs added for a study of the band edges with spin–orbit coupling (methods run: r²SCAN, r²SCAN+SOC) used 7.2 vCPU-minutes.", "A calculation may also rest on runs that weren't added for it."]}}